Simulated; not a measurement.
{"formula": "La2Hf2O7", "space_group": "Fd-3m", "property": "Raman spectrum", "method": {"name": "harmonic modes at Γ, from force constants, Born charges and Raman tensors by perturbation theory in r²SCAN, with Placzek's formula for a powder's areas at 532 nm and 300 K, off resonance", "program": "The DFT code, with our own scripts for the modes, their symmetries and their areas", "known_error": "In our tests on 40 insulators, half of 110 measured Raman lines were met within 1.4%, and nine in ten within 7%; the line of largest area was the one that is measured strongest in 8 of 10 crystals (whose spectra we took from memory), and no efficiency was set against a measured one."}, "notes": ["Strongest means of largest area. Widths aren't calculated, and a narrow line may stand taller.", "Only a few kinds of bond are examined in naming a mode's motion, so it may also stretch others.", "The values leave out spin–orbit coupling.", "The remaining notes are on the crystal's structure and ground state.", "The gap in r²SCAN is typically 20 to 30% too narrow, by our tests."], "caution": "The crystal's structure or ground state is in some doubt; see the notes after the results.", "structure": {"origin_choice": 2, "cell": {"a": 10.773}, "sites": [["La", "16c", 0, 0, 0], ["Hf", "16d", 0.5, 0.5, 0.5], ["O", "8a", 0.125, 0.125, 0.125], ["O", "48f", 0.42, 0.125, 0.125]], "relaxed_in": "r²SCAN", "starting_structure": "a calculated one from the Materials Project"}, "values": {"lines_allowed_by_symmetry": 6, "strongest_line_cm-1": 301, "strongest_line_percent_of_area": 63, "strongest_line_efficiency_1e-9_per_cm_per_sr": 260, "total_efficiency_1e-9_per_cm_per_sr": 410, "lines": [{"frequency_cm-1": 301, "symmetry": "T2g", "area_percent_of_strongest": 100, "kinetic_energy_and_motion": "O 100%"}, {"frequency_cm-1": 315, "symmetry": "Eg", "area_percent_of_strongest": 21, "kinetic_energy_and_motion": "O 100%"}, {"frequency_cm-1": 392, "symmetry": "T2g", "area_percent_of_strongest": 12, "kinetic_energy_and_motion": "O 100%"}, {"frequency_cm-1": 491, "symmetry": "A1g", "area_percent_of_strongest": 3, "kinetic_energy_and_motion": "O 100%"}, {"frequency_cm-1": 514, "symmetry": "T2g", "area_percent_of_strongest": 16, "kinetic_energy_and_motion": "O 100%"}, {"frequency_cm-1": 756, "symmetry": "T2g", "area_percent_of_strongest": 5, "kinetic_energy_and_motion": "O 100%; stretches Hf–O"}], "optical_modes_by_where_symmetry_allows_them": {"Raman": "A1g + Eg + 4T2g", "infrared": "7T1u", "neither Raman nor infrared": "3A2u + 3Eu + 2T1g + 4T2u"}, "mean_electronic_permittivity": 4.3}, "ground_state": {"method": "r²SCAN", "program": "dft", "energy_above_hull_meV_per_atom": 0, "magnetic_order": "none"}, "notes_on_the_results": {"notes": ["A separate calculation of its harmonic spectrum, by frozen waves, found no imaginary mode at its own wavevectors.", "The remaining notes are on the crystal's structure and ground state.", "Learned potentials relaxed some other structures of this formula and put them higher, and DFT didn't calculate them, so one may still be lower."]}, "run_times": {"this_property": ["r²SCAN DFPT Γ-point phonons, permittivity and Born charges with their ground state (22 atoms, 3×3×3 k-mesh, further k-points of its own for the field's response): 45 s on 16 vCPUs (AMD EPYC).", "r²SCAN DFPT Raman tensors and χ⁽²⁾ with their ground state (22 atoms, 2×2×2 k-mesh, 3×3×3 k-mesh for the density and further k-points of its own for the field's response): 40 s on 16 vCPUs (AMD EPYC).", "Together these used 23 vCPU-minutes."]}}